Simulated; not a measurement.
{"reaction": "IrCp(CO)(py) → IrCp(CO) + pyridine", "what": "Loss of py from carbonyl(cyclopentadienyl)(pyridine)iridium as a neutral molecule, in the gas", "ligands": {"Cp": "cyclopentadienyl", "CO": "carbonyl", "py": "pyridine"}, "about": "Each species is calculated as one uncharged molecule in vacuum, in its lowest form found, whatever its form in a real solid, liquid or vapour. Molecules are chosen to fill series, and some have never been made.", "series": ["Loss of py from MCp(CO)(py) as a neutral molecule, in the gas", "Loss of L from IrCp(CO)L as a neutral molecule, in the gas"], "method": {"program": "The DFT code, in Gaussian basis sets, with all electrons and scalar relativity (X2C).", "structures": "Shapes, conformers and spins were searched with the learned potential OrbMol-v2. The lowest few of each spin were then relaxed in PBE0-D3(BJ), which also gave the harmonic vibrations. That used x2c-TZVPPall on C and H, and the energies' basis on other atoms.", "energies": "Single points on those structures, each with a search for lower electronic states, in x2c-TZVPPall (quadruple zeta from K on) with added diffuse functions, and with no counterpoise correction. Open shells are unrestricted, and so is a singlet where that lowers it. Each species has the spin that is lowest in ωB97M-V, which is the main method. ωB97M(2) is a double hybrid. Its second-order term can fail badly for a partly filled d shell, above all in the first row.", "CCSD(T)": "On restricted Hartree–Fock orbitals, in x2c-TZVPPall, plus MP2's change on going to x2c-QZVPPall with added diffuse functions. Hf to Hg instead have cc-pwCVTZ-PP and cc-pwCVQZ-PP, with core potentials. The valence is correlated, with any shells just under it, and the rest is frozen. It isn't extrapolated to a complete basis.", "thermal_terms": "An ideal gas at 1 bar, of rigid rotors with PBE0-D3(BJ)'s unscaled harmonic vibrations. The entropy of modes under about 100 cm⁻¹ is damped by Grimme's formula. Only one conformer counts, so entropies and free energies of floppy molecules are rough. All the methods share these terms, and the spin–orbit shift.", "charges_and_bond_orders": "Intrinsic charges and spin populations come from the DFT code's own form of intrinsic atomic orbitals, and bond orders are Wiberg–Mayer indices in similar orbitals.", "spin_orbit_coupling": "Its shift is that of self-consistent two-component PBE0, in a triple-zeta basis with spin–orbit core potentials on heavy atoms. A light degenerate radical has its first-order lowering instead, and a free F, Cl or Br atom has its hydride's shift plus that lowering (an atom's from the DFT code's built-in PBE atom)."}, "check_against_measurements": "This reaction counts as unchecked, as the check had too few cases like it. On 25 measured binding enthalpies of neutral ligands (mostly CO on transition metals, and amines and ethers on group 13), ωB97M-V is off by a mean of 13 kJ/mol (12%), and misses the marks that were set beforehand.", "check_of_the_search": "Of 139 random reactions that were searched again, with 2.5 times the effort and other random starts, 0 of 263 species and 2 of 32 saddles came out over 4 kJ/mol lower. The largest fall in a barrier was 41 kJ/mol (13%). The reaction enthalpies moved by a mean of 0.1 kJ/mol (0.04%). That leaves out 1 whose repeat hadn't ended.", "doubts": ["Some of these results are doubtful; see the notes after them."], "products_less_reactants": {"enthalpy_at_298_K_kJ_per_mol": {"ωB97M-V": 167.3, "PBE0-D3(BJ)": 175.4, "r²SCAN-D4": 175.1, "ωB97M(2)": 196.0, "CCSD(T)": 187.4}, "agreement": "The 5 values agree on its sign. They span 29 kJ/mol, or 17% of ωB97M-V's.", "its_parts_kJ_per_mol": {"ωB97M-V electronic energy": 182.2, "spin–orbit shift": -7.8, "PBE0-D3(BJ) zero-point energy": -7.1, "heating to 298 K": 0.0}, "PBE0-D3(BJ)_entropy_at_298_K_J_per_mol_K": 185, "ωB97M-V_Gibbs_energy_at_1_bar_kJ_per_mol": {"298 K": 112, "500 K": 73, "700 K": 34}, "D3(BJ)_dispersion's_part_of_PBE0's_value_kJ_per_mol": 19.5}, "the_broken_bond_in_PBE0-D3(BJ)": {"ligand": "py", "distances_Å": {"Ir–N": 2.044}, "bond_order": 0.51, "relaxed_force_constant_N_per_m": 211, "ligand's_intrinsic_charge_e": 0.16, "ligand's_Bader_charge_e": 0.06, "electronic_energy_to_part_the_unrelaxed_fragments_kJ_per_mol": 204, "their_relaxation_afterwards_kJ_per_mol": {"the rest": -11, "the ligand": -3}}, "ceilings_on_the_rate": {"method": "A rough ceiling, as no path was searched: the equilibrium constant, times the rate at which the two products would rejoin if every collision of hard spheres 5 Å across did so, and at most kT/h. A barrier to rejoining, a change of spin or the need to line up makes the real rate lower, perhaps by powers of ten. It's the forward rate alone, in the high-pressure limit, so a small molecule at a reactor's pressure can be far slower, and a surface far faster. The rates aren't checked against measurements, and an error of 10 kJ/mol changes one 8-fold at 300 °C. The methods share their entropies, whose error can be tenfold too, and isn't in the spread.", "200 °C": {"log10_of_the_rate_per_s": {"ωB97M-V": 1.1, "PBE0-D3(BJ)": 0.2, "r²SCAN-D4": 0.2, "ωB97M(2)": -2.1, "CCSD(T)": -1.1}, "spread_across_methods_in_powers_of_ten": 3.2, "in_ωB97M-V": {"set_by": "the products' parting", "ΔH_kJ_per_mol": 165, "log10_of_the_prefactor_of_exp(−ΔH/RT)_per_s": 19.3}}, "300 °C": {"log10_of_the_rate_per_s": {"ωB97M-V": 4.3, "PBE0-D3(BJ)": 3.6, "r²SCAN-D4": 3.6, "ωB97M(2)": 1.7, "CCSD(T)": 2.5}, "spread_across_methods_in_powers_of_ten": 2.6, "in_ωB97M-V": {"set_by": "the products' parting", "ΔH_kJ_per_mol": 163, "log10_of_the_prefactor_of_exp(−ΔH/RT)_per_s": 19.2}}, "400 °C": {"log10_of_the_rate_per_s": {"ωB97M-V": 6.5, "PBE0-D3(BJ)": 5.9, "r²SCAN-D4": 5.9, "ωB97M(2)": 4.3, "CCSD(T)": 5.0}, "spread_across_methods_in_powers_of_ten": 2.2, "in_ωB97M-V": {"set_by": "the products' parting", "ΔH_kJ_per_mol": 162, "log10_of_the_prefactor_of_exp(−ΔH/RT)_per_s": 19.1}}}, "species": [{"species": "IrCp(CO)(py)", "name": "carbonyl(cyclopentadienyl)(pyridine)iridium", "formula": "C11H10IrNO", "spin": "singlet", "spins_tried": ["singlet", "triplet"], "starts_relaxed": {"by the learned potential": 38, "by DFT, until clearly higher": 3}, "in_PBE0-D3(BJ)": {"bonds_to_the_centre": [{"ligand": "Cp", "count": 1, "binds": "by 5 of its 5 possible donor atoms", "distances_Å": {"Ir–C": [2.187, 2.219, 2.278, 2.295, 2.307]}, "sum_of_those_bonds'_orders": 1.22, "ligand's_intrinsic_charge_e": -0.47}, {"ligand": "CO", "count": 1, "distances_Å": {"Ir–C": 1.81}, "bond_order": 1.33, "relaxed_force_constant_N_per_m": 479, "ligand's_intrinsic_charge_e": -0.25}, {"ligand": "py", "count": 1, "distances_Å": {"Ir–N": 2.044}, "bond_order": 0.51, "relaxed_force_constant_N_per_m": 211, "ligand's_intrinsic_charge_e": 0.16}], "angles_degrees": {"C–Ir–Cp": [138], "C–Ir–N": [90], "Cp–Ir–N": [132]}, "centre's_charge_e": {"intrinsic": 0.56, "Bader": 0.53}, "dipole_moment_D": 4.82, "highest_filled_level_eV": -4.66, "orbital_gap_eV": 3.06, "zero_point_energy_kJ_per_mol": 483.2, "entropy_at_298_K_J_per_mol_K": 473, "strongest_harmonic_infrared_bands_[cm⁻¹,km/mol]": [[792, 51], [1050, 48], [1517, 50], [1665, 53], [2028, 1022]], "atoms_Å": "Ir 0.000 0.000 0.000; C 0.544 1.978 1.027; C -0.852 1.862 0.770; C -1.370 0.779 1.561; C -0.296 0.205 2.279; C 0.887 0.909 1.892; H 1.218 2.710 0.613; H -1.438 2.518 0.147; H -2.404 0.479 1.616; H -0.356 -0.616 2.975; H 1.886 0.689 2.239; C -0.865 -0.392 -1.541; O -1.407 -0.650 -2.533; C 1.906 -1.551 -1.724; C 2.920 -2.434 -2.026; C 3.534 -3.150 -1.012; C 3.075 -2.954 0.281; C 2.038 -2.075 0.509; N 1.452 -1.360 -0.471; H 1.431 -0.958 -2.491; H 3.228 -2.542 -3.058; H 4.340 -3.840 -1.221; H 3.502 -3.489 1.119; H 1.634 -1.927 1.499"}}, {"species": "IrCp(CO)", "name": "carbonyl(cyclopentadienyl)iridium", "formula": "C6H5IrO", "spin": "triplet", "⟨S²⟩_in_ωB97M-V": 2.006, "spins_tried": ["singlet", "triplet"], "electronic_energies_of_other_low_spins_over_this_one_kJ_per_mol": {"broken-symmetry singlet (a mixture of spins, with ⟨S²⟩ = 0.63 in ωB97M-V)": {"ωB97M-V": 8.4, "PBE0-D3(BJ)": 7.5, "r²SCAN-D4": 9.2, "ωB97M(2)": 5.5}}, "starts_relaxed": {"by the learned potential": 82, "by DFT, until clearly higher": 2}, "in_PBE0-D3(BJ)": {"bonds_to_the_centre": [{"ligand": "Cp", "count": 1, "binds": "by 5 of its 5 possible donor atoms", "distances_Å": {"Ir–C": [2.229, 2.241, 2.242, 2.26, 2.26]}, "sum_of_those_bonds'_orders": 1.54, "ligand's_intrinsic_charge_e": -0.31}, {"ligand": "CO", "count": 1, "distances_Å": {"Ir–C": 1.846}, "bond_order": 1.23, "relaxed_force_constant_N_per_m": 412, "ligand's_intrinsic_charge_e": -0.17}], "angles_degrees": {"C–Ir–Cp": [141]}, "centre's_charge_e": {"intrinsic": 0.48, "Bader": 0.36}, "centre's_intrinsic_spin_population": 1.3, "dipole_moment_D": 3.27, "highest_filled_level_eV": -5.59, "orbital_gap_eV": 2.76, "zero_point_energy_kJ_per_mol": 241.9, "entropy_at_298_K_J_per_mol_K": 377, "strongest_harmonic_infrared_bands_[cm⁻¹,km/mol]": [[531, 17], [543, 12], [825, 65], [1023, 26], [2082, 1202]], "atoms_Å": "Ir 0.000 0.000 0.000; C 2.228 -0.115 0.357; C 1.585 -1.145 1.095; C 0.714 -0.533 2.043; C 0.826 0.880 1.889; C 1.759 1.138 0.847; H 2.937 -0.258 -0.443; H 1.730 -2.204 0.956; H 0.101 -1.047 2.766; H 0.293 1.625 2.457; H 2.049 2.111 0.486; C -0.408 0.523 -1.723; O -0.599 0.874 -2.799"}}, {"species": "pyridine", "name": "pyridine", "formula": "C5H5N", "smiles": "c1ccncc1", "spin": "singlet"}], "notes_on_the_results": {"doubts": ["In ωB97M-V the broken-symmetry singlet (a mixture of spins, with ⟨S²⟩ = 0.63 in ωB97M-V) of IrCp(CO) is only 8 kJ/mol higher, which is too little to be sure of its spin."]}, "run_times": ["search over shapes, conformers and spins, with the learned potential OrbMol-v2, 3 runs (11 to 24 atoms): 12 to 288 s each on 4 vCPUs (AMD EPYC).", "PBE0-D3(BJ) relaxations and vibrations, in the DFT code (24 atoms): 596 s on 16 vCPUs (AMD EPYC).", "single points in four functionals, with PBE0's charges and bond orders, in the DFT code (24 atoms): 203 s on 16 vCPUs (AMD EPYC).", "PBE0-D3(BJ) relaxations and vibrations, in the DFT code (13 atoms): 584 s on 8 vCPUs (AMD EPYC).", "single points in four functionals, with PBE0's charges and bond orders, in the DFT code, 2 runs (13 atoms): 211 to 322 s each on 8 vCPUs (AMD EPYC).", "PBE0-D3(BJ) relaxations and vibrations, in the DFT code (11 atoms): 23 s on 4 vCPUs (AMD EPYC).", "single points in four functionals, with PBE0's charges and bond orders, in the DFT code (11 atoms): 44 s on 4 vCPUs (AMD EPYC).", "PBE0 single points without and with spin–orbit coupling, in the DFT code (24 atoms): 28 s on 8 vCPUs (AMD EPYC).", "CCSD(T) in a triple-zeta basis, and MP2 in a quadruple-zeta one, in the DFT code (24 atoms): 72 s on one H200.", "PBE0 single points without and with spin–orbit coupling, in the DFT code, 2 runs (11 to 13 atoms): 5 to 84 s each on 4 vCPUs (AMD EPYC).", "CCSD(T) in a triple-zeta basis, and MP2 in a quadruple-zeta one, in the DFT code, in which at least one calculation stopped for want of memory (13 atoms): 195 s on 16 vCPUs (AMD EPYC).", "CCSD(T) in a triple-zeta basis, and MP2 in a quadruple-zeta one, in the DFT code (13 atoms): 778 s on 32 vCPUs (AMD EPYC).", "CCSD(T) in a triple-zeta basis, and MP2 in a quadruple-zeta one, in the DFT code (11 atoms): 17 s on 16 vCPUs (AMD EPYC).", "PBE0-D3(BJ) single points of the two unrelaxed fragments, in the DFT code (13 atoms): 12 s on 8 vCPUs (AMD EPYC)."]}